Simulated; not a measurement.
{"formula": "Cs2MgBr4", "space_group": "I4/mmm", "property": "relaxed structure and formation energy", "method": {"name": "r²SCAN+rVV10", "program": "dft", "known_error": "On compounds with a large volume per atom in our tests, it missed measured formation enthalpies by 0.06 eV per atom and volumes by 1.7% on average. Its competing phases and elements may have used any of our builds. Put on one zero, their energies agreed within 0.13 meV per atom in nine of ten, but about one magnetic run in fifty ended in another state."}, "notes": ["A learned potential took the relaxation's first steps, and DFT finished it. No distortion of lower symmetry was looked for, except any that an order of spins or orbitals brings, so the crystal may be unstable against one.", "The hull is built from a list of measured and predicted phases of these elements, in the same method. Most of those were relaxed by a learned potential and then loosely by DFT, which in a few left the potential's cell as it was.", "A label such as Br1 counts that element's sites, in the structure's order.", "The formation energy is relative to bcc Cs, hcp Mg and solid Br₂.", "The gap of a halide in r²SCAN+rVV10 is typically 25 to 35% too narrow, by our tests."], "structure": {"cell": {"a": 5.348, "c": 17.565}, "sites": [["Cs", "4e", 0, 0, 0.3566], ["Mg", "2a", 0, 0, 0], ["Br", "4c", 0, 0.5, 0], ["Br", "4e", 0, 0, 0.1523]], "relaxed_in": "r²SCAN+rVV10", "before_relaxation": {"source": "a calculated one, made by putting other elements into a structure from the Materials Project or the Crystallography Open Database and relaxing it with the learned potential PET-OMat", "space_group": "I4/mmm", "cell": {"a": 5.492, "c": 17.86}, "sites": [["Cs", "4e", 0, 0, 0.3578], ["Mg", "2a", 0, 0, 0], ["Br", "4c", 0, 0.5, 0], ["Br", "4e", 0, 0, 0.1502]]}}, "values": {"formation_energy_eV_per_atom": -1.937, "energy_above_hull_meV_per_atom": 14, "cohesive_energy_eV_per_atom": 3.27, "band_gap_eV": 4.51, "gap_is_direct": false, "least_direct_gap_eV": 4.75, "density_g_per_cm3": 4.03, "volume_Å3_per_atom": 35.88, "magnetic_order": "none", "dimensions_of_bonding": 3, "is_polar": false, "nearest_neighbours_Å": {"Mg–Br": 2.67, "Cs–Br": 3.59}, "neighbours": {"Cs": "9 Br (1 at 3.59, 4 at 3.67 and 4 at 3.78 Å)", "Mg": "6 Br at 2.67 Å [MgBr₆ octahedron]", "Br1": "2 Mg at 2.67 Å (180° apart) and 4 Cs at 3.67 Å", "Br2": "1 Mg at 2.67 Å and 5 Cs (1 at 3.59 and 4 at 3.78 Å)"}, "lowest_mixture_of_other_formulas": [{"formula": "CsMgBr3", "space_group": "P6_3/mmc", "share_of_atoms": 0.714, "formation_energy_eV_per_atom": -1.908, "structure_is_from": "the Materials Project"}, {"formula": "CsBr", "space_group": "Pm-3m", "share_of_atoms": 0.286, "formation_energy_eV_per_atom": -2.06, "structure_is_from": "the Materials Project"}], "energy_above_that_mixture_meV_per_atom": 14}, "notes_on_the_results": {"notes": ["Through its 6 Br, Mg shares corners with 4 Mg (Mg–Br–Mg 180°). That count leaves out Cs.", "Another structure of this formula, one built by analogy with a form of Cs₂ZnBr₄, in space group Pnma, lies 11 meV per atom above the crystal.", "The relaxed crystal is itself among the listed phases, one built by analogy with a form of Cs₂CaBr₄.", "No moments survive from a start with parallel spins.", "The band gap is indirect, from the zone-boundary point k = (0.5, 0.5, 0) to Γ. The least direct gap lies at Γ. Here k is in the reciprocal axes of the conventional cell."]}, "run_times": {"relaxation_and_ground_state": ["r²SCAN+rVV10 single point (7 atoms, 36 k-points, spin-polarised): 5 s on 4 vCPUs (AMD EPYC).", "r²SCAN+rVV10 relaxation (7 atoms, 36 k-points, 5 steps): 9 s on 4 vCPUs (AMD EPYC).", "r²SCAN+rVV10 relaxation (7 atoms, 147 k-points, 2 steps): 5 s on 16 vCPUs (AMD EPYC).", "r²SCAN+rVV10 single point with band energies, 2 runs (7 atoms, 36 k-points): 5 s (bands at 20 k-points) and 9 s (bands at 50 k-points) on 4 vCPUs.", "Together these used 3.2 vCPU-minutes."]}}